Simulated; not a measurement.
{"formula": "La3Ir8Sn", "space_group": "R3m", "property": "relaxed structure and formation energy", "method": {"name": "r²SCAN", "program": "dft", "known_error": "On alloys and other crystals with few anions or none in our tests, it missed measured formation enthalpies by 0.05 eV per atom and volumes by 1.5% on average. Its competing phases and elements may have used any of our builds. Put on one zero, their energies agreed within 0.13 meV per atom in nine of ten, but about one magnetic run in fifty ended in another state."}, "notes": ["The values with spin–orbit coupling rest on a further run, with no atom moved. All the others leave it out.", "The hull is built from a list of measured and predicted phases of these elements, in the same method. Most of those were relaxed by a learned potential and then loosely by DFT, which in a few left the potential's cell as it was.", "In our tests the cohesive energies of 22 transition metals missed by 0.4 eV per atom on average, and a compound carries its elements' errors in proportion.", "The states at the Fermi level are averaged over about 0.1 eV.", "A label such as La1 counts that element's sites, in the structure's order.", "The formation energy is relative to double hcp La, fcc Ir and grey Sn.", "Our list of phases has no other structure of this formula, so none was compared.", "r²SCAN puts grey tin, the reference for Sn, about 0.1 eV per atom too far below white tin, the metal (against the real difference in Mehl et al., arXiv:2010.07168). So a metal's formation energy can be about 0.1 eV too high for each Sn atom, as our fit to measured intermetallics also finds, with a wide scatter. That changes its energy above the hull only where elemental Sn is a competing phase."], "structure": {"cell": {"a": 5.434, "c": 26.398}, "sites": [["La", "3a", 0, 0, 0], ["La", "3a", 0, 0, 0.1274], ["La", "3a", 0, 0, 0.5081], ["Ir", "3a", 0, 0, 0.3133], ["Ir", "3a", 0, 0, 0.8139], ["Ir", "9b", 0.166, 0.834, 0.8987], ["Ir", "9b", 0.1672, 0.8328, 0.3969], ["Sn", "3a", 0, 0, 0.6343]], "relaxed_in": "r²SCAN", "before_relaxation": {"source": "a calculated one from the Alexandria database", "space_group": "R3m", "cell": {"a": 5.447, "c": 26.633}, "sites": [["La", "3a", 0, 0, 0], ["La", "3a", 0, 0, 0.127], ["La", "3a", 0, 0, 0.5058], ["Ir", "3a", 0, 0, 0.3141], ["Ir", "3a", 0, 0, 0.8145], ["Ir", "9b", 0.1665, 0.8335, 0.8987], ["Ir", "9b", 0.1676, 0.8324, 0.3971], ["Sn", "3a", 0, 0, 0.6299]]}}, "values": {"formation_energy_eV_per_atom": -0.547, "energy_above_hull_meV_per_atom": 83, "cohesive_energy_eV_per_atom": 6.55, "band_gap_eV": 0.0, "states_at_fermi_level_per_eV_per_atom": 0.97, "unenhanced_sommerfeld_coefficient_mJ_per_K2_per_mol_of_atoms": 2.29, "density_g_per_cm3": 15.3, "volume_Å3_per_atom": 18.75, "magnetic_order": "none", "formation_energy_with_spin_orbit_eV_per_atom": -0.549, "band_gap_with_spin_orbit_eV": 0.0, "states_at_fermi_level_with_spin_orbit_per_eV_per_atom": 0.83, "dimensions_of_bonding": 3, "is_polar": true, "nearest_neighbours_Å": {"Ir–Ir": 2.66, "Ir–Sn": 2.98, "La–Ir": 3.1}, "neighbours": {"La1": "12 Ir (3 at 3.10, 3 at 3.18 and 6 at 3.19 Å), 3 Sn at 3.25 Å and 1 La at 3.36 Å", "La2": "12 Ir (6 at 3.18 and 6 at 3.20 Å) and 4 La (1 at 3.36 and 3 at 3.38 Å)", "La3": "12 Ir (6 at 3.11, 3 at 3.22 and 3 at 3.33 Å), 1 Sn at 3.33 Å and 3 La at 3.38 Å", "Ir1": "6 Ir (3 at 2.66 and 3 at 2.71 Å), 3 Sn at 3.15 Å and 3 La at 3.18 Å [icosahedron]", "Ir2": "6 Ir (3 at 2.71 and 3 at 2.73 Å) and 6 La (3 at 3.18 and 3 at 3.22 Å) [icosahedron]", "Ir3": "6 Ir (1 at 2.66, 2 at 2.71 and 3 at 2.73 Å), 4 La (1 at 3.10, 2 at 3.11 and 1 at 3.18 Å) and 2 Sn at 3.27 Å [icosahedron]", "Ir4": "6 Ir (4 at 2.71 and 2 at 2.73 Å), 1 Sn at 2.98 Å and 5 La (2 at 3.19, 2 at 3.20 and 1 at 3.33 Å) [icosahedron]", "Sn": "12 Ir (3 at 2.98, 3 at 3.15 and 6 at 3.27 Å) and 4 La (3 at 3.25 and 1 at 3.33 Å)"}, "lowest_mixture_of_other_formulas": [{"formula": "LaIr2", "space_group": "Fd-3m", "share_of_atoms": 0.625, "formation_energy_eV_per_atom": -0.781, "structure_is_from": "the Materials Project"}, {"formula": "LaIr2Sn2", "space_group": "P4/nmm", "share_of_atoms": 0.208, "formation_energy_eV_per_atom": -0.68, "structure_is_by_analogy": true}, {"formula": "Ir", "share_of_atoms": 0.167}], "energy_above_that_mixture_meV_per_atom": 83}, "notes_on_the_results": {"notes": ["DFT reaches this structure both by itself and after a learned potential has taken the relaxation's first steps. No distortion of lower symmetry was looked for, except any that an order of spins or orbitals brings, so the crystal may be unstable against one.", "No lower state came from starting with parallel or opposed spins."]}, "run_times": {"relaxation_and_ground_state": ["The learned potential PET-MAD, first guess at the structure, which DFT may not use (12 atoms): 11 s on 4 vCPUs (AMD EPYC).", "r²SCAN single point, 21 runs (12 atoms): from 20 s to 59 s (both of those: 196 k-points, spin-polarised, light settings) on 4 vCPUs, summing to 16 min.", "r²SCAN single point, 3 runs (12 atoms, 196 k-points, spin-polarised, light settings): 21 to 40 s each on 16 vCPUs, summing to 83 s.", "r²SCAN relaxation (12 atoms, 196 k-points, 6 steps): 15 s on 16 vCPUs (Intel Xeon).", "r²SCAN relaxation (12 atoms, 64 k-points, 5 steps): 21 s on 4 vCPUs (Intel Xeon).", "r²SCAN single point with band energies (12 atoms, 196 k-points, bands at 98 k-points): 10 s on 16 vCPUs (AMD EPYC).", "r²SCAN single point with density of states (12 atoms, 108 k-points, 864-point k-mesh for the density of states): 9 s on 16 vCPUs (AMD EPYC).", "r²SCAN+SOC single point with density of states (12 atoms, 108 k-points, 864-point k-mesh for the density of states): 73 s on 16 vCPUs (Intel Xeon).", "Together these used 1.9 vCPU-hours."]}}